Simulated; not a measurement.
{"formula": "SrGeSeO6", "space_group": "P312", "property": "lattice thermal conductivity", "of": {"temperature_K": 600}, "method": {"name": "the phonons' Boltzmann equation with three-phonon, four-phonon and isotope scattering, and wave-like tunnelling between branches, on forces from r²SCAN", "program": "The DFT code, phono3py 4.13 and FourPhonon 1.3, with our own scripts for the force constants", "known_error": "In our test of r²SCAN near 300 K on 44 crystals that are bonded in three dimensions, it lay typically 13% above single crystals' measured values and 50% above polycrystals', and one in ten was off by a factor of 2."}, "notes": ["The crystal is taken as perfectly ordered, and any mixing of its elements on one kind of site, as in a solid solution, would usually lower the conductivity, and greatly if their masses differ widely.", "The conductivity is a mean over directions, for the perfect lattice as it is at 0 K, whether or not that survives to this temperature.", "The force constants were fitted to the forces in 158 randomly displaced supercells, with Born charges found by perturbation theory with r²SCAN.", "The strongest bonds set the cubic forces' share, which says little of a loosely held atom.", "The carriers' medians are weighted by the heat that each mode carries, and that of the free path needn't be the product of the other two. These medians follow whichever modes still carry the heat, so more scattering can raise them.", "Branches are counted from the lowest at each wavevector.", "The phonons' mesh has 1,089 wavevectors, and a listed mode's share of the heat is that of all its equivalent wavevectors together. The modes nearest Γ also stand for the longer waves that the mesh misses, so their shares, and those of the lowest frequencies, depend on the mesh.", "Tunnelling between branches is in the conductivity, and is left out of the shares of the heat and of the medians.", "Wavevectors q are in the reciprocal axes of the conventional cell.", "The remaining notes are on the crystal's structure and ground state.", "The gap in r²SCAN is typically 20 to 30% too narrow, by our tests."], "structure": {"cell": {"a": 4.903, "c": 5.443}, "sites": [["Sr", "1a", 0, 0, 0], ["Ge", "1d", "1/3", "2/3", 0.5], ["Se", "1f", "2/3", "1/3", 0.5], ["O", "6l", 0.3882, 0.013, 0.6908]], "relaxed_in": "r²SCAN", "starting_structure": "a calculated one from the Open Quantum Materials Database"}, "values": {"conductivity_W_per_m_K": 5.3, "conductivity_by_axis_W_per_m_K": {"a": 6.4, "b": 6.4, "c": 3.2}, "isotopically_pure_conductivity_W_per_m_K": 5.4, "conductivity_in_100_nm_grains_W_per_m_K": 4.3, "conductivity_by_axis_within_one_100_nm_grain_W_per_m_K": {"a": 5.3, "b": 5.3, "c": 2.4}, "frequency_below_which_heat_is_carried_in_100_nm_grains_cm-1": {"50%": 95, "90%": 322}, "percent_of_heat_by_the_lowest_three_branches_in_100_nm_grains": 67, "lattice_thermal_diffusivity_mm2_per_s": 1.8, "isochoric_heat_capacity_MJ_per_m3_K": 2.98, "heat_carriers": {"median_free_path_nm": 14, "median_speed_km_per_s": 3.4, "median_lifetime_ps": 4.5, "percent_of_heat_capacity_that_carries_half_the_heat": 1.9}, "frequency_below_which_heat_is_carried_cm-1": {"50%": 87, "90%": 294}, "percent_of_heat_by_frequency_cm-1": {"0 to 50": 15, "50 to 100": 45, "100 to 150": 17, "150 to 200": 6, "200 to 250": 6, "250 to 300": 1, "300 to 350": 3, "350 to 400": 1, "400 to 450": 1, "over 450": 4}, "percent_of_heat_by_branch": {"1": 20, "2": 23, "3": 30, "4": 4, "5": 2, "6": 3, "7 to 27": 19}, "modes_that_carry_the_most_heat": [{"branch": 3, "at": "q = (1/11, 0, 0)", "equivalent_wavevectors": 6, "frequency_cm-1": 53, "speed_km_per_s": 7.3, "lifetime_ps": 20, "percent_of_heat": 7.5}, {"branch": 2, "at": "q = (1/11, 0, 1/9)", "equivalent_wavevectors": 12, "frequency_cm-1": 36, "speed_km_per_s": 3.5, "lifetime_ps": 22, "percent_of_heat": 3.5}, {"branch": 3, "at": "q = (1/11, 0, 1/9)", "equivalent_wavevectors": 12, "frequency_cm-1": 62, "speed_km_per_s": 6.6, "lifetime_ps": 6.3, "percent_of_heat": 3.5}, {"branch": 3, "at": "q = (0, 0, 1/9)", "equivalent_wavevectors": 2, "frequency_cm-1": 38, "speed_km_per_s": 5.4, "lifetime_ps": 44, "percent_of_heat": 3.2}, {"branch": 1, "at": "q = (1/11, 0, 1/9)", "equivalent_wavevectors": 12, "frequency_cm-1": 34, "speed_km_per_s": 4.1, "lifetime_ps": 11, "percent_of_heat": 2.3}, {"branch": 3, "at": "q = (1/11, 1/11, 0)", "equivalent_wavevectors": 6, "frequency_cm-1": 89, "speed_km_per_s": 6.5, "lifetime_ps": 7.7, "percent_of_heat": 1.8}, {"branch": 2, "at": "q = (1/11, 0, 0)", "equivalent_wavevectors": 6, "frequency_cm-1": 31, "speed_km_per_s": 4.3, "lifetime_ps": 9.8, "percent_of_heat": 1.3}, {"branch": 3, "at": "q = (2/11, 0, 1/9)", "equivalent_wavevectors": 12, "frequency_cm-1": 104, "speed_km_per_s": 5.5, "lifetime_ps": 4.1, "percent_of_heat": 1.2}], "heat_capacity_weighted_anharmonic_linewidth_percent_of_frequency": 2.5, "cubic_forces_at_classical_thermal_displacements_percent_of_harmonic": 16, "four_phonon_percent_of_heat_carrying_phonons_scattering": 9, "tunnelling_percent_of_conductivity": 7}, "ground_state": {"method": "r²SCAN", "program": "dft", "energy_above_hull_meV_per_atom": 112, "magnetic_order": "none"}, "notes_on_the_results": {"notes": ["The conductivity would be 10% higher without four-phonon scattering, and unchanged in the relaxation-time approximation.", "Our own correction for the longest sound waves, which phono3py's mesh samples poorly, gives 9% of the conductivity.", "The grains' walls are taken to scatter every phonon. The conductivity in grains includes 0.36 W/(m K) of tunnelling, which was calculated again with the walls' scattering added to the modes' widths. The values by axis within one grain include tunnelling.", "Tunnelling isn't calculated again for the mean values without four-phonon scattering and with one isotope of each element, but is held at 0.36 W/(m K).", "By the fitted force constants, the lowest optical mode at Γ is 128 cm⁻¹, moving the atoms mostly perpendicular to c, with 73% of its kinetic energy on Sr and 12% on O; and the lowest mode of the waves that double the cell, at L, is 68 cm⁻¹, moving the atoms mostly perpendicular to c, with 50% of its kinetic energy on Sr, 22% on O, 14% on Ge and 14% on Se. A mode can be low because its atoms are heavy, so these shares needn't show which atom is held most loosely.", "A separate calculation of its harmonic spectrum, by frozen waves, found no imaginary mode at its own wavevectors."]}, "run_times": {"this_property": ["Drawing of randomly displaced supercells: 1 s on 4 vCPUs (AMD EPYC).", "r²SCAN single point, 160 runs: from 7 s (27 atoms, 2×2×2 k-mesh) to 22 s (45 atoms, 9 k-points) on 4 vCPUs (AMD EPYC), summing to 36 min.", "r²SCAN single point, 2 runs (45 atoms, 12 k-points): 9 to 10 s each on 16 vCPUs (AMD EPYC).", "r²SCAN DFPT permittivity and Born charges with their ground state (9 atoms, 96 k-points, further k-points of its own for the field's response): 14 s on 4 vCPUs (AMD EPYC).", "phono3py and FourPhonon, phonon Boltzmann transport with three-phonon scattering and randomly sampled four-phonon processes, after a fit of force constants to given forces (9 atoms, 1,089 three-phonon q-points): 4.5 min on 16 vCPUs (AMD EPYC).", "Together these used 3.7 vCPU-hours."]}}